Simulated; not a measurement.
{"formula": "Na3LiP2O7", "space_group": "C222_1", "property": "band gap under pressure", "method": {"name": "r²SCAN, from cells of slightly less and more volume with the shape and atoms relaxed, at 0 K", "program": "dft", "known_error": "In our tests of r²SCAN on nine mostly stiff crystals without moments, the gap's dE/d ln V was on average 1.0 eV from the measured one and its dE/dP 7 meV per GPa, though a soft crystal's error per GPa can be many times that."}, "notes": ["The remaining notes are on the crystal's structure and ground state.", "The gap in r²SCAN is typically 20 to 30% too narrow, by our tests."], "values": {"gap_slope_with_pressure_meV_per_GPa": 105, "gap_slope_with_log_volume_eV": -5.55, "least_direct_gap_slope_with_log_volume_eV": -5.78, "hydrostatic_bulk_modulus_GPa": 53.1}, "structure": {"cell": {"a": 5.485, "b": 9.108, "c": 12.2}, "sites": [["Na", "4a", 0.1544, 0, 0], ["Na", "8c", 0.1271, 0.3268, 0.8802], ["Li", "4b", 0, 0.0399, 0.25], ["P", "8c", 0.1419, 0.3326, 0.1481], ["O", "4b", 0, 0.4097, 0.25], ["O", "8c", 0.0429, 0.3254, 0.4442], ["O", "8c", 0.147, 0.0621, 0.6276], ["O", "8c", 0.227, 0.1821, 0.1871]], "relaxed_in": "r²SCAN", "starting_structure": "a calculated one from the Materials Project"}, "ground_state": {"method": "r²SCAN", "program": "dft", "energy_above_hull_meV_per_atom": 0, "band_gap_eV": 5.82, "magnetic_order": "none"}, "notes_on_the_results": {"notes": ["With 2% less and more volume (steps of 0.02 in ln V), and the shape and atoms relaxed, the pressure changes by +1.11 and −1.01 GPa, which is a bulk modulus of 53.1 GPa. Each 1% of volume changes a by 0.23%, b by 0.42% and c by 0.36%.", "The r²SCAN gap changes by +111 meV when squeezed and by −111 meV when stretched, so dE/d ln V is −5.55 eV and dE/dP is 104.6 meV per GPa.", "The least direct gap changes by +116 meV when squeezed and by −116 meV when stretched, so its dE/d ln V is −5.78 eV and its dE/dP is 109.0 meV per GPa."]}, "run_times": {"this_property": ["r²SCAN relaxation in a fixed cell, 6 runs (26 atoms, 147 k-points): from 15 s (2 steps) to 50 s (7 steps) on 16 vCPUs, summing to 2.6 min.", "r²SCAN single point with band energies, 3 runs (26 atoms, bands at 21 k-points): from 16 s (32 k-points) to 24 s (30 k-points) on 4 vCPUs (AMD EPYC), summing to 58 s.", "Together these used 46 vCPU-minutes."]}}